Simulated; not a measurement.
{"formula": "Co2NiPdAl4", "space_group": "R-3m", "property": "magnetocrystalline anisotropy and orbital moments", "method": {"name": "r²SCAN with spin–orbit coupling, in the projected form, by second variation, summed by tetrahedra", "program": "dft", "known_error": "On 20 ferromagnetic metals in our tests, given their measured structures and orders, it had the measured easy direction for 16 and the anisotropy constant within a factor of two for 10, but another order can reverse its sign. r²SCAN has no unique form for spins that can tilt. On 60 random magnets with small cells, in the DFT code but with smearing, older PAW data and coarser k-meshes, the spin–orbit part in its multicollinear form, which we trust less, differed from the projected form's by a median of 21%, and had the other sign for 6. In the projected form, second variation came within 10% of self-consistent runs for 56 of the 58 of those that had both."}, "notes": ["The anisotropy is for 0 K, and includes the dipolar energy. We haven't tested the orbital moments against measurements.", "An element's sites are numbered as they come in the structure.", "The remaining notes are on the crystal's structure and ground state.", "r²SCAN puts the magnetic metals Cr, Fe and Co too low in energy beside many of their compounds, so one that has been made can seem unstable, most of all where that element is among its competing phases.", "r²SCAN can give a metal moments that are too large, or that the real one lacks, and can choose the wrong order."], "caution": "Some of these results are doubtful; see the notes after them.", "structure": {"cell": {"a": 4.119, "c": 20.221}, "sites": [["Co", "6c", 0, 0, 0.2507], ["Ni", "3a", 0, 0, 0], ["Pd", "3b", 0, 0, 0.5], ["Al", "6c", 0, 0, 0.1216], ["Al", "6c", 0, 0, 0.3723]], "relaxed_in": "r²SCAN", "starting_structure": "a calculated one from the Alexandria database"}, "values": {"anisotropy_constant_MJ_per_m3": -0.007, "anisotropy_energy_meV_per_magnetic_atom": -0.0022, "easy_plane_at_right_angles_to": "c", "direction_is_clear_of_the_k_point_error": false, "spin_magnetisation_T": 0.3, "orbital_moments_μB": {"spins along c": {"Co": 0.04, "Ni": 0.014, "Pd": 0.006, "Al1": -0.003, "Al2": -0.002}, "spins along a": {"Co": 0.04, "Ni": 0.013, "Pd": 0.007, "Al1": -0.002, "Al2": -0.002}}}, "ground_state": {"method": "r²SCAN", "program": "dft", "energy_above_hull_meV_per_atom": 35, "magnetic_order": "ferromagnetic"}, "notes_on_the_results": {"notes": ["Spin–orbit coupling is added to the collinear state by second variation. In r²SCAN the spin moments within atomic spheres are Co 1.20, Ni 0.37, Pd 0.13 μB. The magnetic atoms are taken to be those of Co.", "The spins come out lying in the plane at right angles to c. Along c they cost 0.0022 meV per magnetic atom more, so K = −0.0070 MJ/m³, to within about 0.0128 from the k-points and how they are summed. K is too near its error, so which direction is easier isn't settled.", "In meV per magnetic atom, the energy along a less that along c is made of +0.0016 from spin–orbit coupling in second variation with smearing, −0.0036 from removing the smearing and −0.0002 from the dipolar fields between the atoms (without a sample's shape). Half the change in each element's spin–orbit energy is Co +0.0034, Ni +0.0048, Pd −0.0072, Al +0.0001. That splits what two elements cause together equally between them, and would add up to the first part if second order were exact. The shares leave out what removing the smearing adds, so they are at best a rough guide to which element causes the anisotropy.", "Orbital moments are means over a site's atoms, projected on orthogonalised (Löwdin) atomic orbitals, in second variation, and positive where parallel to the atom's spin.", "The anisotropy field 2|K|/M would be 0.059 T, but no field, magnetic hardness or energy product is given as a value, since K's sign isn't settled.", "The elements' parts nearly cancel, so second variation may be far off a self-consistent result.", "The dipolar part is summed over the spin density of the run without spin–orbit coupling. It leaves out each atom's field on itself, taking an atom to be all the points that lie nearest to it.", "In its projected form, r²SCAN sees the spin density only along the direction that is being tested, so a tilt of the spins away from that direction has no exchange field.", "The finest k-mesh has 4,000 points. The directions' energies are summed on it by tetrahedra, which have no smearing but converge more slowly with the k-mesh. The density, the spin and orbital moments and the elements' shares have a Gaussian smearing of 0.1 eV. The PAW data and the cutoff, of 561 eV, are the defaults of the DFT code."]}, "run_times": {"this_property": ["r²SCAN single point (8 atoms, 500 k-points, spin-polarised): 21 s on 4 vCPUs (Intel Xeon).", "NumPy and SciPy, dipolar sum over the spin density: 4 s on 4 vCPUs (Intel Xeon).", "r²SCAN single point with force-theorem magnetic anisotropy, continued from the converged state (8 atoms, 500 k-points, 4,000-point k-mesh for the non-self-consistent bands, spin-polarised): 2.7 min on 4 vCPUs (Intel Xeon).", "Together these used 12 vCPU-minutes."]}}